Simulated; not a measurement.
{"reaction": "Ga(NMe2)3 → Ga(NMe2)2 + NMe2", "what": "Loss of NMe2 from tris(dimethylamido)gallium as a radical, in the gas", "ligands": {"NMe2": "dimethylamido"}, "about": "Each species is calculated as one uncharged molecule in vacuum, in its lowest form found, whatever its form in a real solid, liquid or vapour. Molecules are chosen to fill series, and some have never been made.", "series": ["Loss of NMe2 from M(NMe2)3 as a radical, in the gas", "Loss of X from Ga(NMe2)2X as a radical, in the gas", "Loss of X from GaX3 as a radical, in the gas", "Loss of NMe2 from Ga(NMe2)2Z as a radical, in the gas", "Loss of NMe2 from Ga(NMe2)Z2 as a radical, in the gas", "Loss of NMe2 from Ga(NMe2)ₙMe₃₋ₙ as a radical, in the gas", "Loss of NMe2 from Ga(NMe2)ₙ(OH)₃₋ₙ as a radical, in the gas", "Loss of NMe2 from Ga(NMe2)ₙ(NH2)₃₋ₙ as a radical, in the gas", "Loss of NMe2 from Ga(NMe2)ₙ(OiPr)₃₋ₙ as a radical, in the gas", "Loss of NMe2 from Ga(NMe2)ₙCl₃₋ₙ as a radical, in the gas", "Loss of NMe2 from Ga(NMe2)ₙH₃₋ₙ as a radical, in the gas", "Loss of NMe2 from Ga(NMe2)ₙ as a radical, in the gas"], "method": {"program": "The DFT code, in Gaussian basis sets, with all electrons and scalar relativity (X2C).", "structures": "Shapes, conformers and spins were searched with the learned potential OrbMol-v2. The lowest few of each spin were then relaxed in PBE0-D3(BJ), which also gave the harmonic vibrations. That used x2c-TZVPPall on C and H, and the energies' basis on other atoms.", "energies": "Single points on those structures, each with a search for lower electronic states, in x2c-TZVPPall (quadruple zeta from K on) with added diffuse functions, and with no counterpoise correction. Open shells are unrestricted, and so is a singlet where that lowers it. Each species has the spin that is lowest in ωB97M-V, which is the main method. ωB97M(2) is a double hybrid.", "CCSD(T)": "On restricted Hartree–Fock orbitals, in x2c-TZVPPall, plus MP2's change on going to x2c-QZVPPall with added diffuse functions. Hf to Hg instead have cc-pwCVTZ-PP and cc-pwCVQZ-PP, with core potentials. The valence is correlated, with any shells just under it, and the rest is frozen. It isn't extrapolated to a complete basis.", "thermal_terms": "An ideal gas at 1 bar, of rigid rotors with PBE0-D3(BJ)'s unscaled harmonic vibrations. The entropy of modes under about 100 cm⁻¹ is damped by Grimme's formula. Only one conformer counts, so entropies and free energies of floppy molecules are rough. All the methods share these terms, and the spin–orbit shift.", "charges_and_bond_orders": "Intrinsic charges and spin populations come from the DFT code's own form of intrinsic atomic orbitals, and bond orders are Wiberg–Mayer indices in similar orbitals.", "spin_orbit_coupling": "Only degenerate radicals' first-order lowering is counted, from their PBE0 orbitals, or for a free atom from the DFT code's built-in PBE atom."}, "check_against_measurements": "This reaction counts as unchecked, as the check had too few cases like it. On 36 measured main-group bond enthalpies (nearly all to H, halogens or alkyls, and none of them to Ga or In), ωB97M-V is off by a mean of 10 kJ/mol (3.1%), and passes the marks that were set beforehand.", "check_of_the_search": "Of 139 random reactions that were searched again, with 2.5 times the effort and other random starts, 0 of 263 species and 2 of 32 saddles came out over 4 kJ/mol lower. The largest fall in a barrier was 41 kJ/mol (13%). The reaction enthalpies moved by a mean of 0.1 kJ/mol (0.04%). That leaves out 1 whose repeat hadn't ended.", "products_less_reactants": {"enthalpy_at_298_K_kJ_per_mol": {"ωB97M-V": 309.8, "PBE0-D3(BJ)": 293.3, "r²SCAN-D4": 276.2, "ωB97M(2)": 317.2, "CCSD(T)": 320.3}, "agreement": "The 5 values agree on its sign. They span 44 kJ/mol, or 14% of ωB97M-V's.", "its_parts_kJ_per_mol": {"ωB97M-V electronic energy": 322.8, "spin–orbit shift": 0.0, "PBE0-D3(BJ) zero-point energy": -15.0, "heating to 298 K": 2.0}, "PBE0-D3(BJ)_entropy_at_298_K_J_per_mol_K": 204, "ωB97M-V_Gibbs_energy_at_1_bar_kJ_per_mol": {"298 K": 249, "500 K": 207, "700 K": 166}, "D3(BJ)_dispersion's_part_of_PBE0's_value_kJ_per_mol": 14.6}, "the_broken_bond_in_PBE0-D3(BJ)": {"ligand": "NMe2", "distances_Å": {"Ga–N": 1.816}, "bond_order": 0.93, "relaxed_force_constant_N_per_m": 361, "ligand's_intrinsic_charge_e": -0.31, "ligand's_Bader_charge_e": -0.56, "electronic_energy_to_part_the_unrelaxed_fragments_kJ_per_mol": 311, "their_relaxation_afterwards_kJ_per_mol": {"the rest": -5, "the ligand": -1}}, "ceilings_on_the_rate": {"method": "A rough ceiling, as no path was searched: the equilibrium constant, times the rate at which the two products would rejoin if every collision of hard spheres 5 Å across did so, and at most kT/h. A barrier to rejoining, a change of spin or the need to line up makes the real rate lower, perhaps by powers of ten. It's the forward rate alone, in the high-pressure limit, so a small molecule at a reactor's pressure can be far slower, and a surface far faster. The rates aren't checked against measurements, and an error of 10 kJ/mol changes one 8-fold at 300 °C. The methods share their entropies, whose error can be tenfold too, and isn't in the spread.", "200 °C": {"log10_of_the_rate_per_s": {"ωB97M-V": -13.7, "PBE0-D3(BJ)": -11.8, "r²SCAN-D4": -9.9, "ωB97M(2)": -14.5, "CCSD(T)": -14.8}, "spread_across_methods_in_powers_of_ten": 4.9, "in_ωB97M-V": {"set_by": "the products' parting", "ΔH_kJ_per_mol": 309, "log10_of_the_prefactor_of_exp(−ΔH/RT)_per_s": 20.4}}, "300 °C": {"log10_of_the_rate_per_s": {"ωB97M-V": -7.7, "PBE0-D3(BJ)": -6.2, "r²SCAN-D4": -4.6, "ωB97M(2)": -8.4, "CCSD(T)": -8.7}, "spread_across_methods_in_powers_of_ten": 4.0, "in_ωB97M-V": {"set_by": "the products' parting", "ΔH_kJ_per_mol": 308, "log10_of_the_prefactor_of_exp(−ΔH/RT)_per_s": 20.3}}, "400 °C": {"log10_of_the_rate_per_s": {"ωB97M-V": -3.5, "PBE0-D3(BJ)": -2.3, "r²SCAN-D4": -0.9, "ωB97M(2)": -4.1, "CCSD(T)": -4.4}, "spread_across_methods_in_powers_of_ten": 3.4, "in_ωB97M-V": {"set_by": "the products' parting", "ΔH_kJ_per_mol": 307, "log10_of_the_prefactor_of_exp(−ΔH/RT)_per_s": 20.3}}}, "species": [{"species": "Ga(NMe2)3", "name": "tris(dimethylamido)gallium", "formula": "C6H18GaN3", "spin": "singlet", "starts_relaxed": {"by the learned potential": 32, "by DFT, until clearly higher": 1}, "in_PBE0-D3(BJ)": {"bonds_to_the_centre": [{"ligand": "NMe2", "count": 3, "distances_Å": {"Ga–N": 1.815}, "bond_order": 0.93, "relaxed_force_constant_N_per_m": 361, "ligand's_intrinsic_charge_e": -0.31}], "angles_degrees": {"N–Ga–N": [120]}, "centre's_charge_e": {"intrinsic": 0.94, "Bader": 1.67}, "dipole_moment_D": 0.0, "highest_filled_level_eV": -5.77, "orbital_gap_eV": 5.49, "zero_point_energy_kJ_per_mol": 645.0, "entropy_at_298_K_J_per_mol_K": 504, "strongest_harmonic_infrared_bands_[cm⁻¹,km/mol]": [[1016, 371], [1251, 190], [2963, 776], [2990, 340], [3110, 118]], "atoms_Å": "Ga 0.000 0.000 0.000; C 1.768 -1.932 -1.169; N 0.736 -0.951 -1.360; C 0.346 -0.796 -2.735; H 2.694 -1.666 -1.701; H 2.012 -2.042 -0.111; H 1.458 -2.921 -1.539; H -0.414 -0.021 -2.841; H -0.063 -1.728 -3.155; H 1.201 -0.508 -3.366; C 2.383 0.299 1.571; N 0.947 0.287 1.522; C 0.334 0.527 2.800; H 2.780 -0.487 2.232; H 2.766 1.259 1.948; H 2.809 0.145 0.578; H 0.599 1.516 3.206; H -0.753 0.478 2.727; H 0.648 -0.219 3.545; C -2.679 0.084 -1.023; N -1.683 0.661 -0.162; C -2.152 1.814 0.557; H -2.295 -0.805 -1.524; H -3.012 0.790 -1.799; H -3.574 -0.217 -0.459; H -1.359 2.240 1.172; H -2.998 1.572 1.218; H -2.497 2.603 -0.128"}}, {"species": "Ga(NMe2)2", "name": "bis(dimethylamido)gallium", "formula": "C4H12GaN2", "spin": "doublet", "⟨S²⟩_in_ωB97M-V": 0.754, "starts_relaxed": {"by the learned potential": 32, "by DFT, until clearly higher": 1}, "in_PBE0-D3(BJ)": {"bonds_to_the_centre": [{"ligand": "NMe2", "count": 2, "distances_Å": {"Ga–N": 1.851}, "bond_order": 1.0, "relaxed_force_constant_N_per_m": 199, "ligand's_intrinsic_charge_e": -0.28}], "angles_degrees": {"N–Ga–N": [114]}, "centre's_charge_e": {"intrinsic": 0.55, "Bader": 1.01}, "centre's_intrinsic_spin_population": 0.69, "dipole_moment_D": 0.38, "highest_filled_level_eV": -5.34, "orbital_gap_eV": 2.82, "zero_point_energy_kJ_per_mol": 427.2, "entropy_at_298_K_J_per_mol_K": 428, "strongest_harmonic_infrared_bands_[cm⁻¹,km/mol]": [[991, 196], [1232, 86], [2969, 517], [3003, 172], [3102, 38]], "atoms_Å": "Ga 0.000 0.000 0.000; C 0.332 0.447 -2.834; N 0.897 0.568 -1.516; C 2.331 0.711 -1.534; H -0.748 0.298 -2.781; H 0.761 -0.392 -3.402; H 0.514 1.359 -3.420; H 2.622 1.650 -2.027; H 2.826 -0.107 -2.078; H 2.733 0.729 -0.520; C 1.252 1.977 1.678; N 0.726 0.638 1.579; C 0.385 0.077 2.859; H 0.572 2.654 2.215; H 1.431 2.398 0.688; H 2.207 1.980 2.223; H 1.279 -0.022 3.491; H -0.335 0.697 3.414; H -0.049 -0.918 2.743"}}, {"species": "NMe2", "name": "dimethylaminyl radical", "formula": "C2H6N", "smiles": "C[N]C", "spin": "doublet", "⟨S²⟩_in_ωB97M-V": 0.754}], "run_times": ["search over shapes, conformers and spins, with the learned potential OrbMol-v2, 3 runs (9 to 28 atoms): 11 to 234 s each on 4 vCPUs (AMD EPYC).", "PBE0-D3(BJ) relaxations and vibrations, in the DFT code (28 atoms): 176 s on 16 vCPUs (AMD EPYC).", "single points in four functionals, with PBE0's charges and bond orders, in the DFT code (28 atoms): 123 s on 16 vCPUs (AMD EPYC).", "PBE0-D3(BJ) relaxations and vibrations, in the DFT code (19 atoms): 188 s on 8 vCPUs (AMD EPYC).", "single points in four functionals, with PBE0's charges and bond orders, in the DFT code (19 atoms): 81 s on 8 vCPUs (AMD EPYC).", "PBE0-D3(BJ) relaxations and vibrations, in the DFT code (9 atoms): 16 s on 4 vCPUs (AMD EPYC).", "single points in four functionals, with PBE0's charges and bond orders, in the DFT code (9 atoms): 31 s on 4 vCPUs (AMD EPYC).", "CCSD(T) in a triple-zeta basis, and MP2 in a quadruple-zeta one, in the DFT code (28 atoms): 38 s on one H200.", "CCSD(T) in a triple-zeta basis, and MP2 in a quadruple-zeta one, in the DFT code, in which at least one calculation stopped for want of memory (19 atoms): 67 s on 16 vCPUs (AMD EPYC).", "CCSD(T) in a triple-zeta basis, and MP2 in a quadruple-zeta one, in the DFT code (19 atoms): 1,063 s on 32 vCPUs (AMD EPYC).", "CCSD(T) in a triple-zeta basis, and MP2 in a quadruple-zeta one, in the DFT code (9 atoms): 28 s on 8 vCPUs (AMD EPYC).", "PBE0-D3(BJ) single points of the two unrelaxed fragments, in the DFT code (19 atoms): 8 s on 8 vCPUs (Intel Xeon)."]}